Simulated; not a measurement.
{"formula": "C6H6Li2O6", "space_group": "C2/m", "property": "effective masses", "method": {"name": "r²SCAN+rVV10 without spin–orbit coupling or phonons, as the bare bands' conductivity masses, averaged over each edge's carriers at 300 K", "program": "The DFT code and BoltzTraP2 26.3.1"}, "notes": ["A carrier's mass is the harmonic mean over directions.", "The distance to the next band is the least at one k-point, among the states within 0.1 eV of the edge.", "Coordinates of k are in the reciprocal axes of the conventional cell.", "The remaining notes are on the crystal's structure and ground state.", "The gap in r²SCAN+rVV10 is typically 20 to 30% too narrow, by our tests."], "caution": "Some of these results are doubtful; see the notes after them.", "values": {"electron_mass_mₑ": 4.6, "electron_masses_by_direction_mₑ": {"along b": 2.8, "at 13° from the normal to the bc plane": 4.8, "at 13° from c": 11}, "electron_density_of_states_mass_mₑ": 5.8, "effective_density_of_conduction_states_at_300_K_per_cm3": 3.5e+20, "conduction_bottom_at": "near k = (0, 0.36, 0)", "distance_to_the_next_conduction_band_eV": 0.19, "hole_mass_mₑ": 13, "hole_masses_by_direction_mₑ": {"at 6° from c": 6.1, "along b": 21, "at 6° from the normal to the bc plane": 36}, "hole_density_of_states_mass_mₑ": 12, "effective_density_of_valence_states_at_300_K_per_cm3": 1e+21, "valence_top_at": "near k = (0, 0.56, 0)", "distance_to_the_next_valence_band_eV": 0.09}, "structure": {"cell": {"a": 15.827, "b": 6.237, "c": 7.889, "beta": 116.31}, "sites": [["Li", "4i", 0.101, 0, 0.0493], ["Li", "4i", 0.2828, 0, 0.9333], ["H", "4i", 0.1649, 0, 0.5212], ["H", "4i", 0.4874, 0, 0.1684], ["H", "8j", 0.175, 0.3175, 0.2933], ["H", "8j", 0.2445, 0.174, 0.2476], ["C", "4i", 0.0165, 0, 0.336], ["C", "4i", 0.0832, 0, 0.6795], ["C", "4i", 0.0948, 0, 0.5143], ["C", "4i", 0.4112, 0, 0.3355], ["C", "4i", 0.4179, 0, 0.5345], ["C", "4i", 0.493, 0, 0.3106], ["O", "4i", 0.0213, 0, 0.1817], ["O", "4i", 0.1491, 0, 0.8456], ["O", "4i", 0.3287, 0, 0.2012], ["O", "4i", 0.3405, 0, 0.5454], ["O", "8j", 0.1857, 0.256, 0.1901]], "relaxed_in": "r²SCAN+rVV10", "starting_structure": "a measured one from the Crystallography Open Database"}, "ground_state": {"method": "r²SCAN+rVV10", "program": "dft", "energy_above_hull_meV_per_atom": 170, "magnetic_order": "none"}, "notes_on_the_results": {"on_the_method": {"known_error": "We have no test on bands as narrow as its electrons' and holes', whose masses depend strongly on the functional, and whose real carriers often hop as small polarons."}}, "run_times": {"this_property": ["r²SCAN+rVV10 single point with band energies, 6 runs (40 atoms, 36 k-points): from 5 s (bands at 1 k-point) to 39 s (bands at 320 k-points) on 16 vCPUs (AMD EPYC), summing to 1.9 min.", "BoltzTraP2, band interpolation and Boltzmann transport (40 atoms, 5 bands, 305 irreducible k-points): 5 s on 4 vCPUs (AMD EPYC).", "Together these used 31 vCPU-minutes."]}}